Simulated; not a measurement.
{"formula": "Y3In2Al4", "space_group": "C2/m", "property": "relaxed structure and formation energy", "method": {"name": "r²SCAN", "program": "dft", "known_error": "On alloys and other crystals with few anions or none in our tests, it missed measured formation enthalpies by 0.05 eV per atom and volumes by 1.5% on average. Its competing phases and elements may have used any of our builds. Put on one zero, their energies agreed within 0.13 meV per atom in nine of ten, but about one magnetic run in fifty ended in another state."}, "notes": ["A learned potential took the relaxation's first steps, and DFT finished it. No distortion of lower symmetry was looked for, except any that an order of spins or orbitals brings, so the crystal may be unstable against one.", "The hull is built from a list of measured and predicted phases of these elements, in the same method. Most of those were relaxed by a learned potential and then loosely by DFT, which in a few left the potential's cell as it was.", "In our tests the cohesive energies of 22 transition metals missed by 0.4 eV per atom on average, and a compound carries its elements' errors in proportion.", "The states at the Fermi level are averaged over about 0.1 eV.", "A label such as Y1 counts that element's sites, in the structure's order.", "The formation energy is relative to hcp Y (ferromagnetic in r²SCAN, unlike the real metal; the moments lower that metal by about 40 meV per Y atom), tetragonal In and fcc Al.", "Our list of phases has no other structure of this formula, so none was compared."], "structure": {"cell": {"a": 10.795, "b": 4.635, "c": 8.796, "beta": 114.27}, "sites": [["Y", "2a", 0, 0, 0], ["Y", "4i", 0.336, 0, 0.3309], ["In", "4i", 0.3825, 0, 0.7191], ["Al", "4i", 0.0489, 0, 0.3874], ["Al", "4i", 0.2669, 0, 0.9418]], "relaxed_in": "r²SCAN", "before_relaxation": {"source": "a calculated one from the Alexandria database", "space_group": "C2/m", "cell": {"a": 10.785, "b": 4.692, "c": 8.82, "beta": 115.18}, "sites": [["Y", "2a", 0, 0, 0], ["Y", "4i", 0.3351, 0, 0.3308], ["In", "4i", 0.3836, 0, 0.7199], ["Al", "4i", 0.047, 0, 0.3856], ["Al", "4i", 0.2661, 0, 0.9418]]}}, "values": {"formation_energy_eV_per_atom": -0.534, "energy_above_hull_meV_per_atom": 50, "cohesive_energy_eV_per_atom": 4.04, "band_gap_eV": 0.0, "states_at_fermi_level_per_eV_per_atom": 0.35, "unenhanced_sommerfeld_coefficient_mJ_per_K2_per_mol_of_atoms": 0.83, "density_g_per_cm3": 5.0, "volume_Å3_per_atom": 22.29, "magnetic_order": "none", "dimensions_of_bonding": 3, "is_polar": false, "nearest_neighbours_Å": {"Al–Al": 2.6, "In–Al": 2.71, "Y–Al": 3.13}, "neighbours": {"Y1": "8 Al (2 at 3.13, 2 at 3.23 and 4 at 3.30 Å), 4 In at 3.24 Å and 2 Y at 3.60 Å", "Y2": "8 Al at 3.16 to 3.33 Å, 4 In (2 at 3.21 and 2 at 3.24 Å) and 2 Y at 3.57 and 3.60 Å", "In": "3 Al (2 at 2.71 and 1 at 2.72 Å) and 6 Y (2 at 3.21 and 4 at 3.24 Å)", "Al1": "1 Al at 2.60 Å, 2 In at 2.71 Å and 6 Y at 3.16 to 3.33 Å", "Al2": "2 Al at 2.62 Å, 1 In at 2.72 Å and 6 Y (1 at 3.13, 3 at 3.19 and 2 at 3.30 Å)"}, "lowest_mixture_of_other_formulas": [{"formula": "YAl2", "space_group": "Fd-3m", "share_of_atoms": 0.667, "formation_energy_eV_per_atom": -0.581, "structure_is_from": "the Materials Project"}, {"formula": "Y3In5", "space_group": "Pnma", "share_of_atoms": 0.222, "formation_energy_eV_per_atom": -0.621, "structure_is_from": "the Materials Project"}, {"formula": "YIn3", "space_group": "Pm-3m", "share_of_atoms": 0.111, "formation_energy_eV_per_atom": -0.528, "structure_is_from": "the Materials Project"}], "energy_above_that_mixture_meV_per_atom": 50}, "notes_on_the_results": {"notes": ["No lower state came from starting with parallel spins."]}, "run_times": {"relaxation_and_ground_state": ["The learned potential PET-MAD, first guess at the structure, which DFT may not use (9 atoms): 14 s on 4 vCPUs (AMD EPYC).", "r²SCAN single point, 2 runs (9 atoms): 10 s (192 k-points, light settings) and 18 s (64 k-points, spin-polarised) on 4 vCPUs.", "r²SCAN single point, 3 runs (9 atoms): from 7 s to 8 s (both of those: 192 k-points, spin-polarised, light settings) on 16 vCPUs (AMD EPYC), summing to 23 s.", "r²SCAN relaxation, 2 runs (9 atoms): 10 s (192 k-points, 6 steps) and 13 s (432 k-points, 4 steps) on 16 vCPUs (AMD EPYC).", "r²SCAN single point with band energies (9 atoms, 240 k-points, bands at 315 k-points): 12 s on 16 vCPUs (AMD EPYC).", "Together these used 18 vCPU-minutes."]}}